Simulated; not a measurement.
{"formula": "BaMg3Rh", "space_group": "Pm-3m", "property": "electric field gradients and quadrupole couplings", "method": {"name": "r²SCAN", "program": "dft", "known_error": "In our tests on 74 crystals, 83 quadrupole couplings of various elements lay typically 10% from the measured ones, and within 25% four times in five, though small ones can be far off."}, "notes": ["The gradients are for atoms at rest. Vzz is the tensor's principal value of largest size. A coupling is the size of eQVzz/h, for the isotope's tabulated quadrupole moment Q (Stone, IAEA, INDC(NDS)-0833, 2021)."], "values": {"sites": {"Ba": {"Vzz_1e21_V_per_m2": 0.0}, "Mg": {"Vzz_1e21_V_per_m2": -3.28, "asymmetry": 0.0, "Vzz_axis": "along ⟨100⟩ (towards a neighbouring Rh)", "isotope": "25Mg", "quadrupole_coupling_size_MHz": 15.8, "highest_NQR_line_MHz": 4.74}, "Rh": {"Vzz_1e21_V_per_m2": 0.0}}}, "structure": {"cell": {"a": 5.13}, "sites": [["Ba", "1a", 0, 0, 0], ["Mg", "3c", 0, 0.5, 0.5], ["Rh", "1b", 0.5, 0.5, 0.5]], "relaxed_in": "r²SCAN", "starting_structure": "a calculated one from the Alexandria database"}, "ground_state": {"method": "r²SCAN", "program": "dft", "energy_above_hull_meV_per_atom": 10, "magnetic_order": "none"}, "notes_on_the_results": {"notes": ["Among the atoms of Mg, Vzz lies along 3 different directions."]}, "run_times": {"this_property": ["r²SCAN single point with electric field gradients, 2 runs (5 atoms): 10 s (1,372 k-points) and 15 s (3,456 k-points) on 4 vCPUs (AMD EPYC)."]}}